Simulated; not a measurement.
{"property": "XPS core-level shifts at a defect", "host": "SiGe, ordered as zinc blende (the real alloy is random)", "formula": "SiGe", "space_group": "F-43m", "defect": "an interstitial H", "symbol": "H_i(-1)", "charge": -1, "series": ["Core-level shifts of the host's atoms around an interstitial guest in SiGe, ordered as zinc blende (the real alloy is random)"], "method": "Every value is calculated by DFT, and not measured, in the plane-wave PAW program VASP 6.6.1. The cell has 216 sites, on a lattice from r²SCAN in our DFT code, with one mean-value k-point, a cutoff of 410 eV, a finer grid for the density than usual and the PAW files Ge_GW, H and Si_GW. The Ge that gets a hole has Ge_d_GW instead, whose d shell is in the valence, both with the hole and without, but not in the relaxation or the table of atoms. The start is the lowest state of this charge in an earlier search of many sites, shapes and spins, in r²SCAN and HSE06. Its relaxation is in the meta-GGA r²SCAN, as a closed shell. That state's bonds, charges and core levels are used to choose at most three atoms, within 5.5 Å of the defect. On that structure, r²SCAN, the screened hybrid HSE06 and the GGA PBEsol give each one's binding energy as the difference of two total energies (ΔSCF), without and with a whole core hole. Its electron leaves the cell, the valence electrons relax, and the atoms and the other core electrons are held. The hole has no spin, and there is no spin–orbit coupling. Such an energy holds a constant of the PAW file, so only its shift is given, from a reference in the same supercell. Our own code aligns each cell with the perfect one by its far atoms' core levels, and takes out the potential of a charged defect's images, as Kumagai and Oba's point charges (Phys. Rev. B 89, 195205) in the crystal's calculated static permittivity. Bader charges are from critic2, with the smooth valence density summed in the whole density's basins, so they can differ from all-electron ones. The warm-ups start from neutral atoms' density, which in a charged cell draws a harmless warning from VASP's mixer (BRMIX).", "definitions": "A positive shift is to a higher binding energy. It's that between two peaks of one sample, with one Fermi level, in the limit of few defects. A defect that moves the Fermi level also moves all the peaks together, which isn't counted. A charged defect's own potential is counted, with no screening by free carriers or by a nearby defect of the other sign. The initial-state part is from the Kohn–Sham core level in the ground state, and the screening part is the rest, which is negative where the electrons screen the hole better than at the reference. The final state is the one that an SCF with a closed shell reached, and there are no satellites, widths or intensities. Few atoms lie beside a dilute defect, so a shift doesn't show that its peak could be seen. A small v is a vacancy.", "lab_check": "This method missed its lab check, whose mark was a mean miss of 25%. On 36 shifts of a host's atom with one or two known bonds changed, r²SCAN's mean miss was 0.63 eV, or 56% of the measured shifts' mean size (59% in HSE06 and 52% in PBEsol). Of the 34 that were measured at 0.3 eV or more, it gave 33 the right sign and 1 almost no shift, but it gave the smaller shift of Si–H in silicon the wrong sign. All are lines of O, C, Si, Ge or As, so no metal's line was checked, and none was measured at a lone defect in a bulk crystal. They are of the same bond at a surface, at an interface or in a film, where its strain, screening and charge differ. Our shift was too large in 13 of the 14 where our defect was charged (mostly O–H), and too small in 15 of the 22 where it was neutral. On 6 shifts between two forms of a guest, mostly in heavily doped or implanted samples, r²SCAN's mean miss was 2.55 eV (89%), with every sign right. Most of that miss is from two shifts in SiO₂ between forms of opposite charge, which it made about 2.5 times too large.", "known_error": "In our tests in r²SCAN, a cell about twice as large moved 35 shifts at 16 charged defects by a mean 0.02 eV (1.5% of their mean size) and at most 0.08, and 12 shifts at 6 neutral ones by a mean 0.04 eV (6%) and at most 0.15, at a deep defect in silicon. A cutoff of 600 eV with harder PAW files for the light elements moved 20 shifts by a mean 0.01 eV (0.7%). Like atoms' core levels in the perfect cells differ by up to 0.04 eV, and mostly by under 0.01, so a shift of under 0.1 eV means little. Searching 61 defects again, with three times the random moves, found a lower state at 7 of their 183 stable charges (4%).", "notes": ["H has no core level.", "With one k-point, atoms that should be alike beside a deep defect in silicon can differ in their places and shifts, and the most shifted of them is the one given. This host's narrow gap probably gives it the same error.", "In our tests on a few gas molecules, the frozen core of this PAW file for Si made Si 2p shifts about 10% larger than all-electron ΔSCF's in PySCF with bonds to F or Cl, and about 20% with bonds to O."], "lines": [{"line": "Si 2p", "atom": "Si2", "which": "the Si whose bonds the defect changes most, or one of several such, which is on or near a site of its own, 1.6 Å from the nearest part of the defect", "neighbours_in_r²SCAN": "1 H at 1.61 Å and 4 Ge at 2.38 to 2.63 Å", "Bader_charge_in_r²SCAN_e": 0.86, "against": "the line of Si in the perfect crystal", "shift_eV": {"r²SCAN": -0.47, "HSE06": -0.46, "PBEsol": -0.45}, "agreement_between_methods": "The three methods agree on the sign. They span 0.02 eV, or 4% of their mean size.", "parts_in_r²SCAN_eV": {"initial_state": -0.54, "screening": 0.07}, "alignment_and_images_included_in_r²SCAN_eV": -0.18, "reference_sites_in_r²SCAN": [{"neighbours": "4 Ge at 2.40 Å", "Bader_charge_e": 0.35}]}, {"line": "Ge 2p", "atom": "Ge12", "which": "of the Ge at and around the defect, the one with the largest initial-state shift, which is on or near a site of its own, 4.2 Å from the nearest part of the defect", "neighbours_in_r²SCAN": "4 Si at 2.42 to 2.63 Å", "Bader_charge_in_r²SCAN_e": -0.26, "against": "the line of Ge in the perfect crystal", "shift_eV": {"r²SCAN": -0.75, "HSE06": -0.77, "PBEsol": -0.67}, "agreement_between_methods": "The three methods agree on the sign. They span 0.10 eV, or 14% of their mean size.", "parts_in_r²SCAN_eV": {"initial_state": -0.69, "screening": -0.06}, "alignment_and_images_included_in_r²SCAN_eV": -0.17, "reference_sites_in_r²SCAN": [{"neighbours": "4 Si at 2.40 Å", "Bader_charge_e": -0.35}]}], "structure_in_r²SCAN": {"shape": "One H lies between the sites, with 1 Si at 1.61 Å.", "largest_force_eV_per_Å": 0.03, "triplet_above_the_closed_shell_at_this_structure_and_k_point_eV": 1.11, "nearest_and_most_shifted_atoms": {"columns": "atom, x, y and z (Å from the defect's middle), Bader charge (e), and initial-state shift (eV; Ge 2p and Si 2p) from its own site in the perfect crystal, or for one of the defect's own atoms from its reference. The initial-state shifts of Ge are rough here, with the d shell frozen, which has moved them by up to 0.6 eV, or more than their size", "rows": ["H1 0.000 0.000 0.000 -0.63 –", "Si2 0.928 -0.928 0.929 +0.86 -0.54", "Si3 -1.571 -1.216 -1.571 +0.40 -0.31", "Si4 1.217 1.572 -1.571 +0.39 -0.31", "Si5 -1.572 1.572 1.217 +0.39 -0.31", "Ge6 -0.220 -2.668 -0.220 -0.37 -0.50", "Ge7 2.668 0.221 -0.220 -0.37 -0.50", "Ge8 -0.221 0.221 2.669 -0.37 -0.50", "Ge9 -0.179 0.180 -2.950 -0.33 -0.23", "Ge10 -2.950 0.180 -0.179 -0.33 -0.23", "Ge11 -0.179 2.950 -0.179 -0.33 -0.23", "Ge12 2.450 -2.448 2.450 -0.26 -0.61", "Si13 1.208 -4.004 -1.580 +0.37 -0.24", "Si14 4.004 -1.207 -1.580 +0.37 -0.24", "Si15 -1.580 -4.004 1.208 +0.37 -0.24", "Si16 -1.580 -1.207 4.005 +0.37 -0.24"]}, "primitive_cell_Å": ["2.7734 -2.7734 0.0000", "-2.7734 0.0000 -2.7734", "2.7734 2.7734 0.0000"], "supercell_matrix": [[3, 6, 3], [3, 0, 3], [3, 0, -3]], "nearest_image_Å": 16.6}, "run_times": ["r²SCAN relaxation in VASP, with core levels and a triplet's single point (217 atoms): 1,531 s on 16 vCPUs (AMD EPYC).", "r²SCAN relaxation of the perfect cell in VASP, with core levels (216 atoms): 697 s on 16 vCPUs (AMD EPYC).", "r²SCAN single point in VASP, and its Bader charges in critic2, 2 runs (216 to 217 atoms): 714 to 859 s each on 16 vCPUs (AMD EPYC).", "r²SCAN single points without a core hole and with each, in VASP, from a semilocal warm-up, 4 runs (216 to 217 atoms): 850 to 1,339 s each on 16 vCPUs (AMD EPYC, Intel Xeon).", "HSE06 single point without a core hole, in VASP, from a semilocal warm-up, 4 runs (216 to 217 atoms): 1,631 to 2,624 s each on 16 vCPUs (AMD EPYC, Intel Xeon).", "HSE06 single point with a core hole, in VASP, from a semilocal warm-up, 4 runs (216 to 217 atoms): 1,538 to 2,341 s each on 16 vCPUs (AMD EPYC, Intel Xeon).", "PBEsol single points without a core hole and with each, in VASP, from a semilocal warm-up, 4 runs (216 to 217 atoms): 280 to 926 s each on 16 vCPUs (AMD EPYC, Intel Xeon).", "PBEsol single point without a core hole, in VASP, from a semilocal warm-up (216 atoms): 227 s on 16 vCPUs (Intel Xeon)."]}